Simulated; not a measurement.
{"material": "amorphous In₇₁Ga₁₆Zn₁₃ oxide", "nominal_atomic_percent": {"Ga": 6.57, "In": 29.16, "O": 58.93, "Zn": 5.34}, "how_its_cells_were_made": "The learned potential PET-MAD-S 1.6 cooled 6 melts of about 101 atoms (starting temperature 2900 to 3400 K) at 65 to 75 K/ps, with its pressure corrected to DFT's, to 45% of their starting temperature, and then to 300 K in a few ps. VASP, in r²SCAN+rVV10 without spin, then relaxed each glass's atoms and volume at 0 K. Springs kept the hot anions from pairing. So fast a quench leaves more disorder than a real glass has, and the composition may really crystallise or unmix.", "cell": "Number 5 of 6. One cell's values scatter about the glass's.", "atoms_in_the_cell": {"Ga": 6, "In": 30, "O": 60, "Zn": 6}, "structure": {"method": "A learned potential's quench, last relaxed in r²SCAN+rVV10 by our DFT code.", "cubic_cell_side_angstrom": 10.905, "positions_angstrom": {"Ga": [[0.46, 9.63, 1.25], [6.7, 6.03, 6.6], [1.96, 7.12, 1.6], [4.39, 9.19, 2.26], [8.87, 0.5, 1.01], [1.39, 1.81, 5.17]], "In": [[5.64, 0.05, 0.17], [4.72, 4.93, 4.81], [2.32, 4.03, 7.75], [0.94, 7.99, 4.39], [8.27, 5.5, 3.85], [7.45, 5.59, 9.49], [7.94, 2.31, 9.54], [9.57, 2.53, 3.89], [5.86, 2.49, 7.03], [6.56, 10.16, 6.81], [0.88, 6.9, 9.45], [9.83, 5.28, 1.07], [9.13, 9.17, 9.34], [3.76, 7.41, 6.91], [5.91, 8.34, 9.27], [1.01, 1.91, 1.8], [9.24, 1.22, 6.79], [3.52, 10.53, 5.31], [3.93, 2.19, 2.78], [6.9, 3.22, 1.92], [7.94, 8.34, 1.23], [6.4, 0.26, 3.82], [1.5, 4.84, 4.56], [10.08, 4.65, 6.83], [0.86, 9.81, 7.15], [5.33, 6.03, 1.63], [10.72, 3.33, 9.68], [9.4, 10.33, 4.04], [9.29, 7.63, 6.57], [4.53, 3.07, 10.03]], "O": [[3.13, 4.55, 9.66], [1.44, 2.26, 8.98], [10.64, 0.98, 5.24], [4.88, 9.54, 4.14], [5.46, 4.04, 0.75], [7.25, 1.52, 0.58], [5.34, 0.73, 5.84], [2.61, 1.03, 3.93], [0.49, 5.03, 8.49], [1.25, 0.24, 0.65], [9.42, 2.94, 7.96], [6.41, 3.58, 8.95], [8.79, 4.27, 10.4], [8.39, 5.83, 7.58], [0.73, 2.99, 3.62], [8.85, 6.71, 2.26], [10.87, 9.22, 2.96], [1.39, 8.4, 0.23], [8.77, 3.89, 2.42], [2.97, 5.48, 6.22], [3.37, 6.07, 1.01], [8.64, 7.25, 10.37], [1.18, 6.33, 3.14], [0.77, 6.02, 0.41], [2.33, 8.72, 5.88], [4.86, 9.2, 7.63], [7.77, 6.91, 5.27], [9.65, 9.72, 0.43], [7.77, 8.71, 7.79], [5.89, 2.27, 3.42], [4.85, 0.14, 2.07], [9.66, 1.42, 10.4], [5.98, 7.98, 2.31], [10.86, 6.31, 5.62], [6.26, 5.11, 3.23], [7.47, 9.6, 4.98], [2.74, 8.48, 2.63], [1.96, 10.32, 8.87], [2.13, 0.6, 6.51], [3.92, 2.7, 7.69], [9.07, 4.08, 5.14], [10.39, 9.13, 5.58], [6.21, 4.29, 6.06], [4.5, 9.1, 0.12], [1.07, 3.43, 6.14], [0.33, 3.59, 0.78], [4.64, 1.06, 9.63], [10.12, 10.76, 8.16], [5.69, 6.5, 8.1], [2.94, 2.65, 1.05], [5.91, 6.6, 10.6], [7.15, 9.64, 10.39], [8.18, 1.18, 4.8], [7.33, 1.06, 7.78], [7.89, 10.27, 2.34], [2.88, 7.39, 8.89], [9.97, 1.05, 2.41], [5.21, 6.87, 5.44], [3.31, 4.04, 3.7], [10.68, 8.12, 8.22]], "Zn": [[4.08, 6.21, 9.89], [6.31, 8.09, 4.34], [3.0, 1.04, 8.35], [2.88, 9.23, 10.08], [2.19, 4.43, 0.58], [0.53, 0.58, 9.69]]}}, "density": {"method": "The volume that VASP's r²SCAN+rVV10 gave after the learned potential's quench.", "known_error": "It was 4% from the measured density (root mean square) in 45 oxide glasses and dense films.", "g_per_cm3": 6.68}, "thermal_conductivity": {"method": "Calculated by the harmonic theory of Allen and Feldman, in r²SCAN+rVV10 without spin, by our plane-wave PAW DFT code. That relaxed the cell's atoms again at its volume, to 0.003 eV/Å, and found its force constants by perturbation theory, at 500 eV and Γ. They were interpolated to 4×4×4 wavevectors, with the long-ranged forces of the Born charges. A mode's diffusivity sums its couplings to the others by the heat flux, and we gave that sum's delta function a Gaussian's standard deviation of 0.99 meV, which is four spacings of the lower half of the modes. The modes have Bose–Einstein statistics, and the structure is frozen at every temperature. Anharmonicity, the long free paths of sound waves, any electrons' heat and a film's interfaces are left out.", "known_error": "It usually reads low, and it failed its check on films. For about 55 bulk oxide glasses at room temperature, it gave a median 0.8 of the measured value, and 0.65 to 1.1 for eight in ten. About a quarter of those were measured as diffusivities, which we multiplied by our own heat capacities. For 19 oxide and nitride films the median was 0.8 too, but that range was 0.5 to 1.6, and it predicted the changes between one laboratory's films no better than assuming none. In–Zn and In–Ga–Zn oxides read 0.45 to 0.75, and no oxide of Hf or Zr could be checked. Other temperatures are nearly unchecked, and the cold values can be much lower still, as Si₃N₄'s was at 100 K.", "at_300_k_w_per_m_k": 0.825, "along_x_y_and_z_at_300_k_w_per_m_k": [0.818, 0.857, 0.799], "by_temperature_w_per_m_k": {"100 K": 0.461, "150 K": 0.609, "200 K": 0.71, "250 K": 0.779, "300 K": 0.825, "400 K": 0.88, "500 K": 0.909, "600 K": 0.926}}, "dielectric_response": {"method": "Perturbation theory in r²SCAN+rVV10 by our DFT code, on a shifted 2×2×2 mesh, with the ions' part from the harmonic modes at Γ. One soft mode can dominate that part in a cell.", "known_error": "These weren't themselves checked against measurements. In 356 oxide cells both constants were a median 2% above those of a method in VASP, whose static constant erred by about 25% against measured oxides. That one was 1.6 to 1.8 times too high for five of nine films with much La or Zr, and only 0.4 to 0.6 of the four highest measured constants, those of Nb₂O₅, SrTa₂O₆, LaLuO₃ and a bismuth borate.", "electronic_dielectric_constant": 4.43, "static_dielectric_constant": 15.5, "mean_born_charges_e": {"Ga": 3.03, "In": 3.26, "O": -2.15, "Zn": 2.2}}, "run_times": ["r²SCAN+rVV10 relaxation, perturbation theory with a field and Allen–Feldman sums in our DFT code (102 atoms): 1,069 s on 16 vCPUs (AMD EPYC)."]}